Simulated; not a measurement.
{"material": "amorphous Si₆₈Y₃₂ oxide", "family": "silicate glasses and oxynitrides", "design": {"base": "Si", "second": "Y", "second_percent": 32, "third": null, "third_percent": 0, "fourth": null, "fourth_percent": 0, "nitrogen": 0}, "nominal_atomic_percent": {"O": 64.79, "Si": 23.94, "Y": 11.27}, "method": "The learned potential PET-MAD-S 1.6 cooled 6 melts of about 100 atoms (starting temperature 3700 to 4300 K) at 82 to 96 K/ps, with its pressure corrected to DFT's, to 45% of their starting temperature, and then to 300 K in a few ps. r²SCAN+rVV10 then relaxed each glass's atoms and volume at 0 K. Springs kept the hot anions from pairing. So fast a quench leaves more disorder than a real glass has, and the composition may really crystallise or unmix. VASP then calculated the cells in r²SCAN+rVV10 at one k-point, without spin. A cell counts as relaxed if no force is over 0.15 eV/Å. A learned potential proposes how the ions follow a strain or a field, and directions in which it slides are pinned. That can leave one cell's modulus a fifth too high. The moduli are Voigt's averages, an upper bound. Neighbours are counted within 1.32 times the cation's usual distance to its three nearest anions, and their means are over the cations. The mean bond length averages each kind of bond's median. The formation energy is from the elements' crystals and molecules, whose runs had their own cutoff and k-meshes, with no correction. The electrons' responses are plain r²SCAN's. The spectrum is of independent electrons on a finer mesh, with the empty bands raised by HSE06's shift. Tauc's line is fitted where α is 30,000 to 200,000 per cm, and no gap is given where it ends well below the cells' lowest transitions. The index is at 633 nm, from ε∞ in a finite field, with that spectrum's dispersion.", "check_against_measurements": {"summary": "Against measurements on dense films and bulk glasses of oxides and oxynitrides, this method's mean error, and its root-mean-square error in a change, were: density 1% low and 5% (45 cases); Young's modulus 18% low and 21% (29 cases); index 1% high and 3% (34 cases); dielectric constant κ 3% low and 37% (76 cases); Tauc gap 13% low and 23% (31 cases, and 1 with no value). Over amorphous materials of all sorts, they were 1% high and 2% for 50 bond lengths, and 1% high and 13% for 53 coordination numbers. No formation energy or thermal conductivity was compared.", "properties": {"density": {"bar": "met", "least_change_taken_as_resolved": "12%"}, "Young's modulus": {"bar": "missed, with an error in a change of 21% (23% among films), against a bar of 11% and 64% for predicting no change", "least_change_taken_as_resolved": "26%"}, "refractive index": {"bar": "missed, with an error in a change of 4.1% among films, against a bar of 3.5% and 19% for predicting no change", "least_change_taken_as_resolved": "7%"}, "dielectric constant κ": {"bar": "missed, with an error in a change of 37% (45% among films), against a bar of 15% and 90% for predicting no change", "least_change_taken_as_resolved": "57%"}, "Tauc gap": {"bar": "missed, with an error in a change of 23%, against a bar of 9% and 39% for predicting no change", "least_change_taken_as_resolved": "26%"}, "mean bond length": {"bar": "missed, with an error in a change of 2.7% among films, against a bar of 2% and 22% for predicting no change", "least_change_taken_as_resolved": "4%"}, "mean coordination number": {"bar": "missed, with an error in a change of 13% (15% among films), against a bar of 10% and 69% for predicting no change", "least_change_taken_as_resolved": "17%"}}}, "density_g_per_cm3": {"mean": 3.313, "standard_error": 0.055, "cells": 6}, "youngs_modulus_gpa": {"mean": 79.878, "standard_error": 1.876, "cells": 6}, "refractive_index": {"mean": 1.659, "standard_error": 0.006, "cells": 4}, "static_dielectric_constant": {"mean": 8.058, "standard_error": 0.155, "cells": 4}, "tauc_gap_ev": {"mean": 6.549, "standard_error": 0.147, "cells": 4}, "mean_coordination": {"mean": 4.764, "standard_error": 0.017, "cells": 6}, "mean_bond_length_angstrom": {"mean": 1.919, "standard_error": 0.007, "cells": 6}, "formation_energy_ev_per_atom": {"mean": -3.241, "standard_error": 0.007, "cells": 6}, "reuss_lower_bound_on_youngs_modulus_gpa": 68.57, "neighbours": {"O": {"Si": {"number": 1.485, "median_distance_angstrom": 1.627}, "Y": {"number": 1.105, "median_distance_angstrom": 2.311}}, "Si": {"O": {"number": 4.021, "median_distance_angstrom": 1.627}}, "Y": {"O": {"number": 6.338, "median_distance_angstrom": 2.311}}}, "spectrum": {"note": "Near and below the gap it includes the defect states that so fast a quench leaves.", "photon_energy_ev": [5.5, 6.0, 6.5, 7.0, 7.5, 8.0, 8.5, 9.0, 9.5], "epsilon_2": [0.0, 0.004, 0.028, 0.148, 0.405, 0.907, 1.456, 1.985, 2.301]}, "notes_on_the_results": {"remarks": ["HSE06's highest filled and lowest empty levels at Γ, which may be a defect's, lie 6.06, 6.32, 5.84, 5.40 eV apart in the cells. It puts the six levels on each side of the gap 1.19 eV further apart, on average, than r²SCAN does.", "Tauc's line is fitted to the cells' mean r²SCAN spectrum of independent electrons, raised by that much, where α is 30,000 to 200,000 cm⁻¹. α first reaches 10,000 cm⁻¹ at 6.75 eV and 100,000 cm⁻¹ at 7.70 eV.", "The cells' own indices are 1.645, 1.654, 1.669, 1.667, and those cells' mean density is 3.330 g/cm³."]}, "run_times": ["melt and quench on the learned potential PET-MAD-S 1.6 (with VASP's single points, to correct its pressure), 6 runs (97 to 102 atoms): 3,666 to 7,228 s each on 4 vCPUs (AMD EPYC, Intel Xeon).", "r²SCAN+rVV10 relaxation in VASP, 6 runs (97 to 102 atoms): 243 to 2,048 s each on 16 vCPUs (AMD EPYC, Intel Xeon).", "r²SCAN response to a field in VASP, 4 runs (97 to 102 atoms): 896 to 2,224 s each on 16 vCPUs (AMD EPYC, Intel Xeon).", "r²SCAN+rVV10 force constants in VASP, 4 runs (97 to 102 atoms): 559 to 760 s each on 16 vCPUs (AMD EPYC).", "r²SCAN+rVV10 elastic constants in VASP, 6 runs (97 to 102 atoms): 883 to 1,367 s each on 16 vCPUs (AMD EPYC).", "HSE06 levels in VASP, 4 runs (97 to 102 atoms): 172 to 280 s each on 16 vCPUs (AMD EPYC, Intel Xeon).", "r²SCAN optical spectrum in VASP, 4 runs (97 to 102 atoms): 675 to 1,280 s each on 16 vCPUs (AMD EPYC).", "r²SCAN response to a field in VASP (again, by damped steps, as the Born charges had missed their sum rule), 2 runs (97 to 102 atoms): 2,403 to 3,181 s each on 16 vCPUs (AMD EPYC)."]}